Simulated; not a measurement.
{"formula": "SrBi2O4", "space_group": "R-3m", "property": "effective masses", "method": {"name": "r²SCAN+rVV10 without spin–orbit coupling or phonons, as the bare bands' conductivity masses, averaged over each edge's carriers at 300 K", "program": "The DFT code and BoltzTraP2 26.3.1", "known_error": "In our tests against HSE06 with spin–orbit coupling, r²SCAN's mean masses were 8% off for the electrons of 12 semiconductors and 13% off for the holes of nine, which were mostly too light."}, "notes": ["A carrier's mass is the harmonic mean over directions.", "The distance to the next band is the least at one k-point, among the states within 0.1 eV of the edge.", "Spin–orbit coupling on its heavy atoms can change the masses markedly.", "Coordinates of k are in the reciprocal axes of the conventional cell.", "The remaining notes are on the crystal's structure and ground state.", "Without spin–orbit coupling, a wide gap in r²SCAN+rVV10 of an oxide of Bi is typically within about 10% of the measured edge of absorption."], "values": {"electron_mass_mₑ": 1.6, "electron_masses_by_direction_mₑ": {"in the ab plane": 1.1, "along c": 42}, "electron_density_of_states_mass_mₑ": 5.1, "effective_density_of_conduction_states_at_300_K_per_cm3": 2.9e+20, "conduction_bottom_at": "zone-boundary point k = (0.5, 0, 0.5)", "distance_to_the_next_conduction_band_eV": 1.06, "hole_mass_mₑ": 1.8, "hole_masses_by_direction_mₑ": {"in the ab plane": 1.2, "along c": 49}, "hole_density_of_states_mass_mₑ": 6.5, "effective_density_of_valence_states_at_300_K_per_cm3": 4.2e+20, "valence_top_at": "near k = (0.33, 0.33, 0)", "distance_to_the_next_valence_band_eV": 0.0}, "structure": {"cell": {"a": 3.966, "c": 29.431}, "sites": [["Sr", "3a", 0, 0, 0], ["Bi", "6c", 0, 0, 0.2275], ["O", "6c", 0, 0, 0.1041], ["O", "6c", 0, 0, 0.2957]], "relaxed_in": "r²SCAN+rVV10", "starting_structure": "a calculated one from the Alexandria database"}, "ground_state": {"method": "r²SCAN+rVV10", "program": "dft", "energy_above_hull_meV_per_atom": 72, "magnetic_order": "none"}, "notes_on_the_results": {"notes": ["The remaining notes are on the crystal's structure and ground state.", "The crystal lies 72 meV per atom above another structure of this formula, one from the Materials Project in space group C2/m."]}, "run_times": {"this_property": ["r²SCAN+rVV10 single point with band energies, 2 runs (7 atoms, 100 k-points): 5 s (bands at 1 k-point) and 13 s (bands at 49 k-points) on 4 vCPUs (AMD EPYC).", "r²SCAN+rVV10 single point with band energies, 4 runs (7 atoms, 100 k-points): from 4 s (bands at 258 k-points) to 9 s (bands at 320 k-points) on 16 vCPUs (AMD EPYC), summing to 28 s.", "BoltzTraP2, band interpolation and Boltzmann transport (7 atoms, 3 bands, 484 irreducible k-points): 5 s on 4 vCPUs (AMD EPYC).", "Together these used 9.0 vCPU-minutes."]}}